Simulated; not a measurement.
{"material": "HfO2 with In on 3.12% of the cation sites and Ta on 3.12% of the cation sites, stress-free", "wanted": "its permittivity, stiffness and piezoelectric constants", "series": ["Fluorite oxides with 1 In on cation sites and 1 Ta on cation sites, in a cell of 32 formula units, stress-free: the host changes", "HfO2 with 1 X on cation sites and 1 Ta on cation sites, in a cell of 32 formula units, stress-free: the element X changes", "HfO2 with n In on cation sites and n Ta on cation sites, in a cell of 32 formula units, stress-free: the number n changes"], "method": "Plane-wave PAW DFT in our DFT code, at 0 K, in a neutral periodic cell of 32 formula units, Hf30InTaO64, with a smooth cutoff centred at 570 eV (510 in HSE06). Structures were searched with the learned potential PET-MAD, and relaxed on the forces of r²SCAN+rVV10. The cations are in one fixed quasi-random arrangement. The search for the tetragonal phase leans against forms in which Hf and Zr lose their eighth bond, so such a form can lie lower. The cell's edges are relaxed and its angles held, but for the monoclinic one. Values in r²SCAN, PBEsol, LDA and HSE06 are each relaxed again in that functional, on its own lattice. Gaps are between the last filled and the first empty level on four k-points that include Γ, after a search for lower electronic states. Optical permittivities and Born charges are by perturbation theory, on k-points that our DFT code refines. The ions' harmonic response, the stiffness and the Berry phases are by finite differences on the k-point (¼, ¼, ¼), and in HSE06 on those four points.", "definitions": "Permittivities are relative and at fixed strain, stiffnesses are at fixed field, and piezoelectric constants are the proper ones. All are those of one domain, with no part from moving walls, hopping defects or a change of phase. Axes 1, 2 and 3 are x, y and z, which lie along or near each cell's a, b and c. In the polar phase a is the long axis, and c points along the polarisation as counted from the fluorite structure. The tetragonal phase has a cell like the fluorite's, and its fourfold axis is that of its largest shift, which is usually a. d33f is along c, with the plane across it clamped. A mean is a third of the trace. The effective polar frequency is that at which one vibration with all the Born charges' strength would give the ions' part of the permittivity. The shifts are means along axis 3, for a field or a strain along it, and linearity is tested only there. Coordinations are Hoppe's effective ones.", "known_errors": ["Mean errors of r²SCAN+rVV10 against measurements at room temperature, with marks that were set beforehand: monoclinic and polar fluorites' static permittivity, 17% on 4 values (mark 25%); bulk yttria-stabilised zirconia's static permittivity, 21% on 4 values (mark 20%) and 44% on 1 change with doping, which misses; doped tetragonal and cubic films' static permittivity, 41% on 6 values (mark 25%), which misses; yttria-stabilised zirconia's optical permittivity, 9% on 1 value (mark 10%).", "For HfO2 and its alloys alone, the sizes were off by these amounts: static permittivity −31 to +145% (8 values).", "For ZrO2 and its alloys alone, the sizes were off by these amounts: static permittivity −11 to +27% (6 values); optical permittivity +9% (1 value).", "Laboratories differ by up to about half on these permittivities. Stiffnesses, piezoelectric constants, strained films and uncompensated vacancies weren't checked against measurements.", "Against denser k-meshes, in one or two doped cells, the semilocal permittivities, stiffnesses and e33 moved by 0.2% at most, and the shears' e by under 2%, but the one k-point splits tetragonal HfO2's two equal principal values by up to 6%.", "In 16 polar cells VASP, along our DFT code's patterns of shifts, differed on average by 2.9% in the ions' part of ε33, 3.7% in e33 and 0.6% in C33.", "In 3 doped hafnias, the standard deviation between two or three quasi-random arrangements was 0 to 2% in the monoclinic phase's mean static permittivity, 1 to 5% in the polar one's, 18 to 39% in the tetragonal one's and 7 to 43% in e33.", "In 5 doped zirconias, the standard deviation between two or three quasi-random arrangements was 0 to 1% in the monoclinic phase's mean static permittivity, 1 to 10% in the polar one's, 2 to 7% in the tetragonal one's and 3 to 32% in e33."], "doubts": ["Some of these results are doubtful; see the notes after them."], "phases": {"polar orthorhombic (Pca2₁)": {"mean_static_permittivity": {"r²SCAN+rVV10": 21.2, "r²SCAN": 21.9, "PBEsol": 22.5, "LDA": 21.3, "HSE06": 21.1}, "static_permittivity_11_22_33": {"r²SCAN+rVV10": [18.9, 23.0, 21.5], "r²SCAN": [19.4, 24.0, 22.3], "PBEsol": [20.2, 25.0, 22.5], "LDA": [19.2, 23.6, 21.1], "HSE06": [18.6, 22.9, 21.7]}, "mean_optical_permittivity": {"r²SCAN+rVV10": 4.76, "r²SCAN": 4.73, "PBEsol": 5.17, "LDA": 5.19, "HSE06": 4.44}, "e33_C_per_m2": {"r²SCAN+rVV10": -1.4, "r²SCAN": -1.3, "PBEsol": -1.34, "LDA": -1.47, "HSE06": -1.33}, "e31_C_per_m2": {"r²SCAN+rVV10": -1.69, "r²SCAN": -2.0, "PBEsol": -1.67, "LDA": -1.37, "HSE06": -2.05}, "e32_C_per_m2": {"r²SCAN+rVV10": -1.45, "r²SCAN": -1.47, "PBEsol": -1.41, "LDA": -1.36, "HSE06": -1.43}, "e15_C_per_m2": {"r²SCAN+rVV10": -0.24, "r²SCAN": -0.31, "PBEsol": -0.24, "LDA": -0.17, "HSE06": -0.33}, "e24_C_per_m2": {"r²SCAN+rVV10": 0.63, "r²SCAN": 0.62, "PBEsol": 0.68, "LDA": 0.7, "HSE06": 0.53}, "d33_pm_per_V": {"r²SCAN+rVV10": -2.0, "r²SCAN": -1.6, "PBEsol": -2.0, "LDA": -2.5, "HSE06": -1.6}, "d31_pm_per_V": {"r²SCAN+rVV10": -2.9, "r²SCAN": -4.3, "PBEsol": -3.1, "LDA": -1.8, "HSE06": -4.6}, "d32_pm_per_V": {"r²SCAN+rVV10": -1.7, "r²SCAN": -1.6, "PBEsol": -1.7, "LDA": -1.7, "HSE06": -1.4}, "d15_pm_per_V": {"r²SCAN+rVV10": -2.5, "r²SCAN": -3.4, "PBEsol": -2.7, "LDA": -1.7, "HSE06": -3.7}, "d24_pm_per_V": {"r²SCAN+rVV10": 6.5, "r²SCAN": 6.5, "PBEsol": 7.5, "LDA": 7.4, "HSE06": 5.4}, "d33f_pm_per_V": {"r²SCAN+rVV10": -3.48, "r²SCAN": -3.2, "PBEsol": -3.49, "LDA": -3.68, "HSE06": -3.23}, "C11_C22_C33_GPa": {"r²SCAN+rVV10": [401, 415, 403], "r²SCAN": [374, 413, 405], "PBEsol": [382, 395, 385], "LDA": [423, 415, 399], "HSE06": [366, 419, 410]}, "C23_C13_C12_GPa": {"r²SCAN+rVV10": [134, 117, 155], "r²SCAN": [133, 107, 143], "PBEsol": [131, 115, 150], "LDA": [140, 133, 170], "HSE06": [133, 102, 140]}, "C44_C55_C66_GPa": {"r²SCAN+rVV10": [98, 97, 139], "r²SCAN": [96, 91, 134], "PBEsol": [90, 90, 131], "LDA": [95, 100, 142], "HSE06": [98, 89, 133]}, "Hill_bulk_and_shear_moduli_GPa": {"r²SCAN+rVV10": [226, 119], "r²SCAN": [217, 116], "PBEsol": [217, 111], "LDA": [236, 118], "HSE06": [215, 116]}, "gap_eV": {"r²SCAN+rVV10": 4.22, "r²SCAN": 4.23, "PBEsol": 3.72, "LDA": 3.71, "HSE06": 5.42}, "lattice_constants_A": {"r²SCAN+rVV10": [5.231, 5.017, 5.044], "r²SCAN": [5.249, 5.028, 5.06], "PBEsol": [5.23, 5.017, 5.043], "LDA": [5.183, 4.976, 4.999], "HSE06": [5.247, 5.032, 5.062]}, "what_explains_them_in_r²SCAN+rVV10": {"volume_per_cation_site_A3": 33.1, "density_g_per_cm3": 10.464, "by_element": {"In": {"coordination": 6.7, "bond_A": 2.196, "bader_charge_e": 2.04, "mean_born_charge_e": 3.69, "shift_against_O_pm_per_MV_per_cm": 0.72, "shift_against_O_pm_per_percent_of_strain": -1.27}, "Hf": {"coordination": 6.8, "bond_A": 2.131, "bader_charge_e": 2.73, "mean_born_charge_e": 5.21, "shift_against_O_pm_per_MV_per_cm": 0.67, "shift_against_O_pm_per_percent_of_strain": -1.02}, "Ta": {"coordination": 6.6, "bond_A": 2.046, "bader_charge_e": 3.04, "mean_born_charge_e": 6.2, "shift_against_O_pm_per_MV_per_cm": 0.62, "shift_against_O_pm_per_percent_of_strain": -0.93}, "O": {"coordination": 3.4, "bond_A": 2.128, "bader_charge_e": -1.36, "mean_born_charge_e": -2.6}}, "largest_shear_stress_that_the_held_shape_leaves_GPa": 0.2, "anions'_mean_polar_shift_A": 0.286, "effective_polar_frequency_per_cm": 310, "ions'_part_of_the_permittivity_33": {"linear": 16.8, "between fields of ±1 MV/cm": 16.8}, "with_the_ions_clamped": {"e33_C_per_m2": 0.62, "C33_GPa": 453}, "ions'_part_of_e33_C_per_m2": {"linear": -2.02, "between strains of ±0.5%": -2.03}}}, "tetragonal (P4₂/nmc)": {"mean_static_permittivity": {"r²SCAN+rVV10": 115.5, "r²SCAN": 33.6, "PBEsol": 37.9, "LDA": 83.2, "HSE06": 30.6}, "static_permittivity's_principal_values": {"r²SCAN+rVV10": [17.3, 95.9, 233.3], "r²SCAN": [18.8, 32.1, 49.9], "PBEsol": [19.7, 33.5, 60.5], "LDA": [18.2, 106.3, 125.2], "HSE06": [18.8, 29.3, 43.8]}, "mean_optical_permittivity": {"r²SCAN+rVV10": 4.77, "r²SCAN": 4.72, "PBEsol": 5.16, "LDA": 5.24, "HSE06": 4.43}, "gap_eV": {"r²SCAN+rVV10": 4.5, "r²SCAN": 4.42, "PBEsol": 3.94, "LDA": 3.93, "HSE06": 5.6}, "lattice_constants_A": {"r²SCAN+rVV10": [5.187, 5.051, 5.052], "r²SCAN": [5.201, 5.065, 5.091], "PBEsol": [5.18, 5.05, 5.052], "LDA": [5.113, 5.005, 5.004], "HSE06": [5.193, 5.066, 5.093]}, "share_of_Hf_and_Zr_with_eight_bonds_of_those_that_vacancies_allow": {"r²SCAN+rVV10": 1.0, "r²SCAN": 0.27, "PBEsol": 0.33, "LDA": 1.0, "HSE06": 0.27}, "no_value": {"r²SCAN+rVV10": "It's unstable against some strain, so nothing that rests on its stiffness is given."}, "what_explains_them_in_r²SCAN+rVV10": {"volume_per_cation_site_A3": 33.09, "density_g_per_cm3": 10.468, "by_element": {"In": {"coordination": 5.9, "bond_A": 2.171, "bader_charge_e": 2.03, "mean_born_charge_e": 3.6, "shift_against_O_pm_per_MV_per_cm": 20.81}, "Hf": {"coordination": 6.5, "bond_A": 2.133, "bader_charge_e": 2.74, "mean_born_charge_e": 5.27, "shift_against_O_pm_per_MV_per_cm": 17.87}, "Ta": {"coordination": 5.4, "bond_A": 1.985, "bader_charge_e": 3.03, "mean_born_charge_e": 6.17, "shift_against_O_pm_per_MV_per_cm": 14.16}, "O": {"coordination": 3.2, "bond_A": 2.128, "bader_charge_e": -1.36, "mean_born_charge_e": -2.62}}, "largest_shear_stress_that_the_held_shape_leaves_GPa": 0.8, "anions'_mean_tetragonal_shift_along_a_b_c_A": [0.28, 0.02, 0.01], "effective_polar_frequency_per_cm": 119, "ions'_part_of_the_permittivity_33": {"linear": 199.3, "between fields of ±1 MV/cm": 410.6}}}, "monoclinic (P2₁/c)": {"mean_static_permittivity": {"r²SCAN+rVV10": 17.5, "r²SCAN": 17.9, "PBEsol": 18.5, "LDA": 17.7, "HSE06": 17.2}, "static_permittivity's_principal_values": {"r²SCAN+rVV10": [14.3, 18.3, 20.0], "r²SCAN": [14.7, 18.6, 20.4], "PBEsol": [15.1, 19.1, 21.2], "LDA": [14.4, 18.4, 20.3], "HSE06": [14.5, 17.7, 19.5]}, "mean_optical_permittivity": {"r²SCAN+rVV10": 4.61, "r²SCAN": 4.57, "PBEsol": 4.98, "LDA": 5.01, "HSE06": 4.29}, "Hill_bulk_and_shear_moduli_GPa": {"r²SCAN+rVV10": [189, 103]}, "gap_eV": {"r²SCAN+rVV10": 4.14, "r²SCAN": 4.1, "PBEsol": 3.61, "LDA": 3.62, "HSE06": 5.26}, "lattice_constants_A": {"r²SCAN+rVV10": [5.259, 5.089, 5.182], "r²SCAN": [5.295, 5.112, 5.179], "PBEsol": [5.273, 5.097, 5.174], "LDA": [5.214, 5.047, 5.141], "HSE06": [5.303, 5.125, 5.171]}, "what_explains_them_in_r²SCAN+rVV10": {"angles_deg": [90.0, 90.0, 99.2], "volume_per_cation_site_A3": 34.22, "density_g_per_cm3": 10.12, "by_element": {"In": {"coordination": 6.6, "bond_A": 2.189, "bader_charge_e": 2.04, "mean_born_charge_e": 3.66, "shift_against_O_pm_per_MV_per_cm": 0.5}, "Hf": {"coordination": 6.7, "bond_A": 2.125, "bader_charge_e": 2.72, "mean_born_charge_e": 5.14, "shift_against_O_pm_per_MV_per_cm": 0.5}, "Ta": {"coordination": 6.6, "bond_A": 2.043, "bader_charge_e": 3.04, "mean_born_charge_e": 6.16, "shift_against_O_pm_per_MV_per_cm": 0.53}, "O": {"coordination": 3.4, "bond_A": 2.125, "bader_charge_e": -1.36, "mean_born_charge_e": -2.56}}, "largest_shear_stress_that_the_held_shape_leaves_GPa": 0.2, "effective_polar_frequency_per_cm": 344, "ions'_part_of_the_permittivity_33": {"linear": 13.6, "between fields of ±1 MV/cm": 13.6}}}}, "changes": {"from": "HfO2, stress-free", "the polar phase's mean static permittivity": {"r²SCAN+rVV10": 0.3, "r²SCAN": 0.3, "PBEsol": 0.2, "LDA": 0.2, "HSE06": 0.3, "methods_agree_on_the_sign": "too close to tell"}, "the polar phase's e33, in C/m²": {"r²SCAN+rVV10": 0.0, "r²SCAN": -0.03, "PBEsol": 0.0, "LDA": 0.0, "HSE06": -0.03, "methods_agree_on_the_sign": "too close to tell"}, "the polar phase's d33 with its plane clamped, in pm/V": {"r²SCAN+rVV10": -0.06, "r²SCAN": -0.1, "PBEsol": -0.07, "LDA": -0.04, "HSE06": -0.12, "methods_agree_on_the_sign": "too close to tell"}, "the tetragonal phase's mean static permittivity": {"r²SCAN+rVV10": 35.9, "r²SCAN": -88.5, "PBEsol": -47.5, "LDA": 27.0, "HSE06": -50.7, "methods_agree_on_the_sign": "no"}, "the monoclinic phase's mean static permittivity": {"r²SCAN+rVV10": 0.2, "r²SCAN": 0.3, "PBEsol": 0.3, "LDA": 0.2, "HSE06": 0.2, "methods_agree_on_the_sign": "too close to tell"}}, "r²SCAN+rVV10_structure_of_the_polar_phase": {"cell_A": [[10.463, 0.0, 0.0], [0.0, 10.034, 0.0], [0.0, 0.0, 10.089]], "fractional_positions": {"In": "0.9848 0.9941 0.9972", "Hf": "0.9828 0.9913 0.5010; 0.0162 0.7599 0.7508; 0.0153 0.7607 0.2495; 0.9844 0.4908 0.0005; 0.9845 0.4912 0.4994; 0.0179 0.2574 0.7481; 0.0168 0.2573 0.2491; 0.7666 0.9900 0.7504; 0.7675 0.9915 0.2501; 0.7361 0.7606 0.0034; 0.7334 0.7592 0.5001; 0.7663 0.4914 0.2492; 0.7329 0.2568 0.0016; 0.7341 0.2580 0.4987; 0.4843 0.9903 0.9998; 0.4833 0.9923 0.5001; 0.5142 0.7586 0.7484; 0.5162 0.7595 0.2501; 0.4834 0.4916 0.0008; 0.4831 0.4928 0.4990; 0.5164 0.2581 0.7511; 0.5154 0.2589 0.2505; 0.2655 0.9903 0.7516; 0.2656 0.9906 0.2495; 0.2334 0.7589 0.0005; 0.2323 0.7588 0.4995; 0.2666 0.4905 0.7502; 0.2655 0.4916 0.2501; 0.2330 0.2579 0.0010; 0.2345 0.2584 0.4993", "Ta": "0.7674 0.4905 0.7510", "O": "0.8655 0.8485 0.8714; 0.8819 0.8537 0.6242; 0.8672 0.8553 0.3765; 0.8776 0.8497 0.1279; 0.9306 0.5836 0.8121; 0.8122 0.5866 0.5763; 0.9324 0.5903 0.3211; 0.8155 0.5874 0.0667; 0.8614 0.3587 0.8715; 0.8821 0.3573 0.6268; 0.8662 0.3557 0.3752; 0.8833 0.3555 0.1239; 0.9313 0.0910 0.8082; 0.8134 0.0881 0.5665; 0.9341 0.0896 0.3205; 0.8126 0.0914 0.0729; 0.6177 0.8888 0.8747; 0.6323 0.8952 0.6248; 0.6170 0.8947 0.3757; 0.6317 0.8965 0.1253; 0.6870 0.6505 0.8127; 0.5646 0.6622 0.5670; 0.6842 0.6605 0.3190; 0.5674 0.6606 0.0679; 0.6207 0.3995 0.8722; 0.6387 0.3985 0.6287; 0.6164 0.3955 0.3763; 0.6321 0.3948 0.1250; 0.6821 0.1592 0.8209; 0.5649 0.1639 0.5687; 0.6832 0.1616 0.3187; 0.5635 0.1624 0.0675; 0.3678 0.8535 0.8748; 0.3824 0.8547 0.6253; 0.3666 0.8550 0.3753; 0.3847 0.8545 0.1247; 0.4344 0.5896 0.8190; 0.3153 0.5897 0.5691; 0.4339 0.5896 0.3188; 0.3168 0.5891 0.0690; 0.3689 0.3545 0.8749; 0.3854 0.3559 0.6248; 0.3666 0.3557 0.3750; 0.3821 0.3547 0.1253; 0.4349 0.0877 0.8175; 0.3152 0.0888 0.5687; 0.4347 0.0891 0.3192; 0.3164 0.0875 0.0674; 0.1204 0.8931 0.8742; 0.1318 0.8948 0.6257; 0.1162 0.8958 0.3764; 0.1377 0.8885 0.1292; 0.1816 0.6581 0.8188; 0.0638 0.6612 0.5682; 0.1829 0.6601 0.3197; 0.0642 0.6600 0.0672; 0.1161 0.3942 0.8748; 0.1342 0.3956 0.6241; 0.1164 0.3949 0.3749; 0.1327 0.3982 0.1249; 0.1849 0.1614 0.8178; 0.0651 0.1628 0.5669; 0.1853 0.1611 0.3191; 0.0691 0.1660 0.0716"}}, "notes_on_the_results": {"doubts": ["In r²SCAN, PBEsol and HSE06 the tetragonal cell has distorted with the cell's own period, and only 27 to 33% of the Hf and Zr that could have eight bonds keep them. That can halve its permittivity. The other methods are in a less distorted form.", "In r²SCAN+rVV10 the tetragonal cell would deform if it were wholly free, so its permittivity is only that of a held cell. The other methods weren't tested for that.", "The tetragonal phase's ions don't respond linearly to fields of ±1 MV/cm in r²SCAN+rVV10, so its linear values may hold only for much smaller ones.", "The methods disagree widely on the tetragonal phase's mean static permittivity: from 30.6 to 115.5.", "The tetragonal phase's atoms moved further after its cell was relaxed, which leaves a stress of 2.3 GPa in PBEsol."]}, "run_times": ["one phase's search with PET-MAD, and its r²SCAN+rVV10 relaxations in our DFT code, 6 runs (96 atoms): 172 to 1,781 s each on 8 vCPUs (AMD EPYC).", "r²SCAN+rVV10 relaxations and responses to fields and strains, for 3 phases, in our DFT code (96 atoms): 287 s on one H200.", "the phases relaxed again in r²SCAN, in our DFT code, with steps from PET-MAD (96 atoms): 369 s on 8 vCPUs (AMD EPYC).", "r²SCAN relaxations and responses to fields and strains, for 3 phases, in our DFT code (96 atoms): 141 s on one H200.", "the phases relaxed again in PBEsol, in our DFT code, with steps from PET-MAD (96 atoms): 193 s on 8 vCPUs (AMD EPYC).", "PBEsol relaxations and responses to fields and strains, for 3 phases, in our DFT code (96 atoms): 132 s on one H200.", "the phases relaxed again in LDA, in our DFT code, with steps from PET-MAD (96 atoms): 161 s on 8 vCPUs (AMD EPYC).", "LDA relaxations and responses to fields and strains, for 3 phases, in our DFT code (96 atoms): 117 s on one H200.", "HSE06 relaxations and responses to fields and strains, for 3 phases, in our DFT code (96 atoms): 464 s on one H200."]}